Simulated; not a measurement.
{"formula": "Dy3CuGeS7", "space_group": "P6_3", "property": "electronic permittivity and Born charges", "method": {"name": "HSE06 perturbation theory, with the ions held, on the structure from r²SCAN", "program": "our DFT code", "known_error": "In our tests of HSE06 on 19 crystals without moments, the electronic permittivity was typically 2% from the measured one, and at worst 35% too low, but no tested crystal had 4f in the core."}, "notes": ["The indices and the reflectance, at normal incidence, hold well below the gap and above the vibrations, and the polarisability is by Clausius and Mossotti's relation. A single permittivity is a mean over directions, and the single index and the reflectance follow from the mean electronic permittivity. The principal indices are listed lowest first, and the birefringence is their spread.", "Tensors have x along a and y in the plane of a and b, and a Born tensor is that of the atom at its site's listed position, with a row for each direction of the field. An element's sites are numbered in the structure's order.", "The structure's stability wasn't tested in HSE06.", "The remaining notes are on the crystal's structure and ground state.", "Dy is calculated as trivalent, with its 4f electrons held in the core, so their moment and levels are left out. Its PAW file is pslibrary's, regenerated with an added f projector that was set by agreement with VASP.", "r²SCAN puts Cu's and Ag's filled d levels too high, so such a compound's gap is typically 0.6 to 1.1 eV too narrow, and can close."], "caution": "Some of these results are doubtful; see the notes after them.", "structure": {"cell": {"a": 9.822, "c": 5.837}, "sites": [["Dy", "6c", 0.1357, 0.3582, 0], ["Cu", "2a", 0, 0, 0.0665], ["Ge", "2b", "1/3", "2/3", 0.4181], ["S", "2b", "1/3", "2/3", 0.7933], ["S", "6c", 0.1013, 0.2586, 0.5451], ["S", "6c", 0.0982, 0.577, 0.2587]], "relaxed_in": "r²SCAN", "starting_structure": "a calculated one from the Materials Project"}, "values": {"electronic_permittivity": 6.7, "refractive_index": 2.59, "principal_refractive_indices": [2.569, 2.599, 2.599], "birefringence": 0.03, "reflectance_below_the_gap": 0.196, "electronic_polarisability_Å3_per_formula_unit": 38.1, "electronic_permittivity_tensor": [[6.75, 0, 0], [0, 6.75, 0], [0, 0, 6.6]], "born_charges_e": [{"site": "Dy", "mean": 4.01, "tensor": [[3.45, -0.14, 0.31], [-0.02, 4.82, 0.48], [0.18, -0.03, 3.76]]}, {"site": "Cu", "mean": 0.32, "tensor": [[0.26, -0.03, 0], [0.03, 0.26, 0], [0, 0, 0.43]]}, {"site": "Ge", "mean": 2.93, "tensor": [[2.77, 0.17, 0], [-0.17, 2.77, 0], [0, 0, 3.26]]}, {"site": "S1", "mean": -2.11, "tensor": [[-1.95, -0.06, 0], [0.06, -1.95, 0], [0, 0, -2.45]]}, {"site": "S2", "mean": -2.3, "tensor": [[-2.82, -0.09, 0.1], [-0.23, -1.63, -0.23], [0.03, -0.19, -2.43]]}, {"site": "S3", "mean": -2.09, "tensor": [[-2.42, 0.14, 0.13], [0.21, -2.12, -0.13], [0.28, -0.1, -1.73]]}]}, "ground_state": {"method": "r²SCAN", "program": "our DFT code", "energy_above_hull_meV_per_atom": 0, "magnetic_order_without_4f_moments": "none"}, "notes_on_the_results": {"notes": ["The field's k-mesh was a little too coarse. So HSE06's response is corrected by two thirds of the change that r²SCAN shows from that mesh to a converged one, since HSE06's electronic permittivity changed by about that share in our tests. Uncorrected, the mean electronic permittivity is 6.57."]}, "run_times": {"this_property": ["Our DFT code, HSE06 single point (24 atoms, 12 k-points): 73 s on 16 vCPUs (Intel Xeon).", "Our DFT code, HSE06 DFPT permittivity and Born charges with their ground state (24 atoms, 12 k-points): 6.8 min on 32 vCPUs (Intel Xeon).", "Our DFT code, r²SCAN DFPT permittivity and Born charges with their ground state, 2 runs (24 atoms): 71 s (12 k-points) and 14 min (45 k-points, 288-point k-mesh for the field's response in a reduced basis) on 16 vCPUs.", "Together these used 8.1 vCPU-hours."]}}